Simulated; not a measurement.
{"formula": "SrIrZn", "space_group": "Imma", "property": "Bader charges", "method": {"name": "r²SCAN, with Bader's analysis of the density", "program": "our DFT code", "known_error": "In our tests on over 100 crystals, our DFT code's and VASP's mean charges of an element differed by 0.01 e in the median, and by about 0.3 e at most, in perchlorates, where our DFT code's match a calculation with all the electrons."}, "notes": ["A Bader charge is not an oxidation state: in a salt it's usually smaller, and in an alloy it also counts how the atoms share the space.", "Our own script averages the atoms' charges, and gives any maximum of the density on a bond between two like atoms of a non-metal or metalloid to those atoms.", "Electrons between the atoms, as in an electride, count as an atom's unless the density has a maximum there.", "The values leave out spin–orbit coupling."], "values": {"mean_charges_e": {"Sr": 1.27, "Ir": -1.24, "Zn": -0.03}, "mean_basin_volumes_Å3": {"Sr": 17.0, "Ir": 25.1, "Zn": 16.3}}, "structure": {"cell": {"a": 5.465, "b": 5.742, "c": 7.447}, "sites": [["Sr", "4e", 0, 0.25, 0.6344], ["Ir", "4a", 0, 0, 0], ["Zn", "4c", 0.25, 0.25, 0.25]], "relaxed_in": "r²SCAN", "starting_structure": "a calculated one from the Alexandria database"}, "ground_state": {"method": "r²SCAN", "program": "our DFT code", "energy_above_hull_meV_per_atom": 76, "magnetic_order": "none"}, "notes_on_the_results": {"notes": ["The remaining notes are on the crystal's structure and ground state.", "Spin–orbit coupling takes the ground state's density of states at the Fermi level from 0.56 to 0.67 per eV per atom."]}, "run_times": {"this_property": ["Our DFT code, r²SCAN single point with Bader charges (6 atoms, 9×9×9 k-mesh): 20 s on 4 vCPUs (AMD EPYC)."]}}